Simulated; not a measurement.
{"formula": "Ba4PdAu", "space_group": "P4/mmm", "property": "relaxed structure and formation energy", "method": {"name": "r²SCAN", "program": "dft", "known_error": "On alloys and other crystals with few anions or none in our tests, it missed measured formation enthalpies by 0.05 eV per atom and volumes by 1.5% on average. Its competing phases and elements may have used any of our builds. Put on one zero, their energies agreed within 0.13 meV per atom in nine of ten, but about one magnetic run in fifty ended in another state."}, "notes": ["A learned potential took the relaxation's first steps, and DFT finished it. No distortion of lower symmetry was looked for, except any that an order of spins or orbitals brings, so the crystal may be unstable against one.", "The values with spin–orbit coupling rest on a further run, with no atom moved. All the others leave it out.", "The hull is built from a list of measured and predicted phases of these elements, in the same method. Most of those were relaxed by a learned potential and then loosely by DFT, which in a few left the potential's cell as it was.", "In our tests the cohesive energies of 22 transition metals missed by 0.4 eV per atom on average, and a compound carries its elements' errors in proportion.", "The states at the Fermi level are averaged over about 0.1 eV.", "The formation energy is relative to bcc Ba, fcc Pd (ferromagnetic in r²SCAN, unlike the real metal; the moments lower that metal by about 10 meV per Pd atom) and fcc Au."], "values": {"formation_energy_eV_per_atom": -0.48, "energy_above_hull_meV_per_atom": 31, "cohesive_energy_eV_per_atom": 3.09, "band_gap_eV": 0.0, "states_at_fermi_level_per_eV_per_atom": 0.63, "unenhanced_sommerfeld_coefficient_mJ_per_K2_per_mol_of_atoms": 1.49, "density_g_per_cm3": 5.87, "volume_Å3_per_atom": 40.21, "magnetic_order": "none", "formation_energy_with_spin_orbit_eV_per_atom": -0.48, "band_gap_with_spin_orbit_eV": 0.0, "states_at_fermi_level_with_spin_orbit_per_eV_per_atom": 0.71, "dimensions_of_bonding": 3, "is_polar": false, "nearest_neighbours_Å": {"Ba–Pd": 3.38, "Ba–Au": 3.42}, "neighbours": {"Ba": "2 Pd at 3.38 Å, 2 Au at 3.42 Å and 6 Ba (1 at 3.85, 4 at 3.92 and 1 at 3.99 Å)", "Pd": "8 Ba at 3.38 Å [cube]", "Au": "8 Ba at 3.42 Å [cube]"}, "lowest_mixture_of_other_formulas": [{"formula": "Ba6PdAu2", "space_group": "Pnnm", "share_of_atoms": 0.75, "formation_energy_eV_per_atom": -0.531, "structure_is_from": "Alexandria"}, {"formula": "Ba2Pd", "space_group": "R3m", "share_of_atoms": 0.25, "formation_energy_eV_per_atom": -0.452, "structure_is_from": "OQMD"}], "energy_above_that_mixture_meV_per_atom": 31}, "structure": {"cell": {"a": 5.549, "c": 7.833}, "sites": [["Ba", "4i", 0, 0.5, 0.2454], ["Pd", "1a", 0, 0, 0], ["Au", "1d", 0.5, 0.5, 0.5]], "relaxed_in": "r²SCAN", "before_relaxation": {"source": "a calculated one from the Alexandria database", "space_group": "P4/mmm", "cell": {"a": 5.617, "c": 7.92}, "sites": [["Ba", "4i", 0, 0.5, 0.2455], ["Pd", "1a", 0, 0, 0], ["Au", "1d", 0.5, 0.5, 0.5]]}}, "notes_on_the_results": {"notes": ["Another structure of this formula, one from Alexandria in space group C2/c, lies 7 meV per atom below the crystal. That structure has a formation energy of −0.487 eV per atom and 47.6 Å³ per atom, and is listed with 12 atoms in its primitive cell. On its own mesh of k-points, that structure's gap is zero in r²SCAN.", "No lower state came from starting with parallel spins."]}, "run_times": {"relaxation_and_ground_state": ["The learned potential PET-MAD, first guess at the structure, which DFT may not use (6 atoms): 12 s on 4 vCPUs (Intel Xeon).", "r²SCAN single point, 4 runs (6 atoms): from 12 s (150 k-points, light settings) to 30 s (36 k-points, spin-polarised) on 4 vCPUs (Intel Xeon), summing to 86 s.", "r²SCAN relaxation (6 atoms, 150 k-points, 4 steps): 25 s on 4 vCPUs (Intel Xeon).", "r²SCAN relaxation (6 atoms, 392 k-points, 4 steps): 5 s on 16 vCPUs (AMD EPYC).", "r²SCAN single point with band energies (6 atoms, 245 k-points, bands at 100 k-points): 30 s on 4 vCPUs (Intel Xeon).", "r²SCAN single point with density of states (6 atoms, 72 k-points, 576-point k-mesh for the density of states): 24 s on 4 vCPUs (Intel Xeon).", "r²SCAN+SOC single point with density of states (6 atoms, 72 k-points, 576-point k-mesh for the density of states): 15 s on 16 vCPUs (AMD EPYC).", "Together these used 17 vCPU-minutes."]}}